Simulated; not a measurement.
{"series": "Core levels after adsorption of N on the close-packed faces of bare metals", "what_changes": "the metal", "about": "These values are gathered from the members' own records, and the series may have further members that aren't given here. A pair of members is compared in the methods that have both. The methods disagree on it if two put it in opposite orders, each by more than any stated margin, and it's otherwise too close to tell if one is within that margin. Signs are counted likewise. A percentage is null where the mean size is within the margin. Agreement between methods doesn't show that they're right.", "quantities": [{"quantity": "N 1s binding energy from the Fermi level, in eV", "methods_and_checks": ["Plane-wave PAW DFT in VASP 6.6.1, as the difference of total energies with and without a core hole, corrected on a surface for the hole's periodic images. Each functional takes the same structure, which r²SCAN+rVV10 in our DFT code relaxed, mostly from a learned potential's proposal. Each element's binding energies are tied to one measured line, so the functionals' agreement on their size shows little, and it's their changes between members that test them. The runs have a frozen core, and on our test molecules r²SCAN's 2p shifts of Al, Si, P and S were on average 6 to 7% larger than all-electron PySCF's, by up to 0.6 eV, and some metals' were off by as large a share or more. A small shift whose initial- and final-state parts nearly cancel can be off by a larger one. A member with unlike atoms of an element gives the sort that its note names. Unless the quantity names an element, that atom can be of another element from one member to the next, as the one that binds comes first. Outside metals each face has its own zero, its vacuum level, so a change of binding energy between faces includes that of their potentials, and spectra wouldn't show it as it stands. Members can differ in their site and coverage, and their own records have the known errors."], "members": [{"member": "bare Al(111)", "note": "1s of N, bonded to 3 Al of the surface; its sort is unchecked against measurements", "r²SCAN": 395.52, "RPBE": 395.6, "PBEsol": 395.83}, {"member": "bare Co(0001)", "note": "1s of N, bonded to 3 Co of the surface", "r²SCAN": 396.21, "RPBE": 396.51, "PBEsol": 396.77}, {"member": "bare Cu(111)", "note": "1s of N, bonded to 3 Cu of the surface", "r²SCAN": 395.61, "RPBE": 395.77, "PBEsol": 396.01}, {"member": "bare Mo(110)", "note": "1s of N, bonded to 3 Mo of the surface", "r²SCAN": 396.36, "RPBE": 396.45, "PBEsol": 396.66}, {"member": "bare Ru(0001)", "note": "1s of N, bonded to 3 Ru of the surface", "r²SCAN": 396.99, "RPBE": 397.09, "PBEsol": 397.3}, {"member": "bare Rh(111)", "note": "1s of N, bonded to 3 Rh of the surface", "r²SCAN": 397.35, "RPBE": 397.45, "PBEsol": 397.67}, {"member": "bare Ta(110)", "note": "1s of N, bonded to 5 Ta of the surface", "r²SCAN": 397.08, "RPBE": 397.19, "PBEsol": 397.41}, {"member": "bare W(110)", "note": "1s of N, bonded to 4 W of the surface; its sort is unchecked against measurements", "r²SCAN": 396.68, "RPBE": 396.78, "PBEsol": 396.99}, {"member": "bare Ir(111)", "note": "1s of N, bonded to 3 Ir of the surface", "r²SCAN": 397.48, "RPBE": 397.56, "PBEsol": 397.77}, {"member": "bare Pt(111)", "note": "1s of N, bonded to 3 Pt of the surface", "r²SCAN": 397.41, "RPBE": 397.52, "PBEsol": 397.74}], "agreement": {"margin": 0.1, "all methods": {"on_each_member's_sign": {"agree": 10, "disagree": 0}, "on_each_pair's_order": {"agree": 39, "disagree": 1, "too_close_to_tell": 5}}, "RPBE against r²SCAN": {"on_each_member's_sign": {"agree": 10, "disagree": 0}, "on_each_pair's_order": {"agree": 40, "disagree": 0, "too_close_to_tell": 5}, "mean_difference": 0.123, "mean_absolute_difference_as_percent_of_the_mean_size": 0.0, "mean_absolute_difference_in_changes_between_members_as_percent_of_their_mean_size": 7.0}, "PBEsol against r²SCAN": {"on_each_member's_sign": {"agree": 10, "disagree": 0}, "on_each_pair's_order": {"agree": 39, "disagree": 1, "too_close_to_tell": 5}, "mean_difference": 0.346, "mean_absolute_difference_as_percent_of_the_mean_size": 0.1, "mean_absolute_difference_in_changes_between_members_as_percent_of_their_mean_size": 8.6}}}, {"quantity": "shift from the substrate's own line, of a surface atom that the species has changed, in eV", "methods_and_checks": ["Plane-wave PAW DFT in VASP 6.6.1, as the difference of total energies with and without a core hole, corrected on a surface for the hole's periodic images. Each functional takes the same structure, which r²SCAN+rVV10 in our DFT code relaxed, mostly from a learned potential's proposal. Each element's binding energies are tied to one measured line, so the functionals' agreement on their size shows little, and it's their changes between members that test them. The runs have a frozen core, and on our test molecules r²SCAN's 2p shifts of Al, Si, P and S were on average 6 to 7% larger than all-electron PySCF's, by up to 0.6 eV, and some metals' were off by as large a share or more. A small shift whose initial- and final-state parts nearly cancel can be off by a larger one. A member with unlike atoms of an element gives the sort that its note names. Unless the quantity names an element, that atom can be of another element from one member to the next, as the one that binds comes first. Outside metals each face has its own zero, its vacuum level, so a change of binding energy between faces includes that of their potentials, and spectra wouldn't show it as it stands. Members can differ in their site and coverage, and their own records have the known errors."], "members": [{"member": "bare Al(111)", "note": "2p3/2 of surface Al bonded to 9 Al, and to N of the species; its sort is unchecked against measurements", "r²SCAN": 0.08, "RPBE": 0.1, "PBEsol": 0.11}, {"member": "bare Co(0001)", "note": "2p3/2 of surface Co bonded to 9 Co, and to N of the species; its own record has a doubt", "r²SCAN": 0.11, "RPBE": 0.04, "PBEsol": 0.03}, {"member": "bare Cu(111)", "note": "2p3/2 of surface Cu bonded to 9 Cu, and to N of the species", "r²SCAN": -0.04, "RPBE": -0.02, "PBEsol": -0.01}, {"member": "bare Mo(110)", "note": "3d5/2 of surface Mo bonded to 10 Mo, and to N of the species", "r²SCAN": 0.06, "RPBE": 0.02, "PBEsol": 0.02}, {"member": "bare Ru(0001)", "note": "3d5/2 of surface Ru bonded to 9 Ru, and to N of the species", "r²SCAN": -0.02, "RPBE": -0.04, "PBEsol": -0.03}, {"member": "bare Rh(111)", "note": "3d5/2 of surface Rh bonded to 9 Rh, and to N of the species", "r²SCAN": 0.08, "RPBE": 0.05, "PBEsol": 0.03}, {"member": "bare Ta(110)", "note": "4f7/2 of surface Ta bonded to 9 Ta, and to N of the species", "r²SCAN": 0.52, "RPBE": 0.46, "PBEsol": 0.45}, {"member": "bare W(110)", "note": "4f7/2 of surface W bonded to 10 W, and to N of the species; its sort is unchecked against measurements", "r²SCAN": 0.02, "RPBE": 0.0, "PBEsol": 0.0}, {"member": "bare Ir(111)", "note": "4f7/2 of surface Ir bonded to 9 Ir, and to N of the species", "r²SCAN": -0.05, "RPBE": -0.06, "PBEsol": -0.06}, {"member": "bare Pt(111)", "note": "4f7/2 of surface Pt bonded to 9 Pt, and to N of the species", "r²SCAN": 0.47, "RPBE": 0.4, "PBEsol": 0.38}], "agreement": {"margin": 0.1, "all methods": {"on_each_member's_sign": {"agree": 2, "disagree": 0, "too_close_to_tell": 8}, "on_each_pair's_order": {"agree": 18, "disagree": 0, "too_close_to_tell": 27}}, "RPBE against r²SCAN": {"on_each_member's_sign": {"agree": 2, "disagree": 0, "too_close_to_tell": 8}, "on_each_pair's_order": {"agree": 19, "disagree": 0, "too_close_to_tell": 26}, "mean_difference": -0.028, "mean_absolute_difference_as_percent_of_the_mean_size": 24.8, "mean_absolute_difference_in_changes_between_members_as_percent_of_their_mean_size": 18.4}, "PBEsol against r²SCAN": {"on_each_member's_sign": {"agree": 2, "disagree": 0, "too_close_to_tell": 8}, "on_each_pair's_order": {"agree": 18, "disagree": 0, "too_close_to_tell": 27}, "mean_difference": -0.031, "mean_absolute_difference_as_percent_of_the_mean_size": 29.7, "mean_absolute_difference_in_changes_between_members_as_percent_of_their_mean_size": 24.0}}}]}